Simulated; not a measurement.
{"formula": "In3GaO6", "space_group": "Cmc2_1", "property": "elastic stiffness", "method": {"name": "r²SCAN, from the stresses under small strains with the atoms relaxed, at 0 K", "program": "dft", "known_error": "In our tests of r²SCAN on semiconductors and insulators without moments, the bulk modulus was typically 6% from the measured one (167 crystals), and the shear modulus 4%, mostly too high (57)."}, "notes": ["The remaining notes are on the crystal's structure and ground state.", "The gap of an oxide of Zn, Cd, In or tetravalent Sn in r²SCAN is often half the real one."], "caution": "Some of these results are doubtful; see the notes after them.", "structure": {"cell": {"a": 8.538, "b": 10.866, "c": 5.226}, "sites": [["In", "4a", 0, 0.1008, 0], ["In", "8b", 0.1937, 0.3929, 0.0565], ["Ga", "4a", 0, 0.3061, 0.5945], ["O", "4a", 0, 0.2938, 0.2469], ["O", "4a", 0, 0.4512, 0.7831], ["O", "8b", 0.1588, 0.2278, 0.7785], ["O", "8b", 0.1634, 0.0256, 0.2713]], "relaxed_in": "r²SCAN", "starting_structure": "a calculated one from the Alexandria database"}, "values": {"bulk_modulus_GPa": null, "shear_modulus_GPa": null, "young_modulus_GPa": null, "poisson_ratio": null, "elastically_stable": null, "elastic_constants_GPa": null, "density_g_per_cm3": 6.99}, "ground_state": {"method": "r²SCAN", "program": "dft", "energy_above_hull_meV_per_atom": 83, "magnetic_order": "none"}, "notes_on_the_results": {"notes": ["A strain of about 1% moves atoms by up to 0.18 Å, too far for the stresses to be taken as linear in it, so there are no reliable elastic constants. The crystal is very soft along that motion, or unstable. Atoms of the site O2, counting that element's sites in the structure's order, move furthest, one of them roughly along [101], under the strain ε₃ = −1%, ε₆ = +1.5% (x along a and y in the plane of a and b).", "A linear fit to the stresses all the same gives, in GPa, C₁₁ = 290, C₁₂ = 60.9, C₁₃ = 95.8, C₂₂ = 180, C₂₃ = 69.7, C₃₃ = 356, C₄₄ = 46.8, C₅₅ = 50.9, C₆₆ = −117 (atoms relaxed under strains of about 1%, x along a and y in the plane of a and b). By those the crystal would be mechanically unstable. These numbers may be far off, and don't count as results.", "The remaining notes are on the crystal's structure and ground state.", "Another structure of this formula, one from Alexandria in space group R-3, lies 64 meV per atom below the crystal."]}, "run_times": {"this_property": ["r²SCAN relaxation in a fixed cell for the elastic constants, 6 runs (20 atoms, 90 k-points): from 20 s (5 steps) to 39 s (6 steps) on 16 vCPUs (AMD EPYC), summing to 3.1 min."]}}